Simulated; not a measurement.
{"molecule": "Ni(CO)3(PF3)", "what": "The cross section and rate for the ionisation of tricarbonyl(trifluorophosphine)nickel by electrons, with its polarisability, in the gas", "formula": "C3F3NiO3P", "ligands": {"CO": "carbonyl", "PF3": "trifluorophosphine"}, "about": "Each species is calculated as one molecule in vacuum, in its lowest form found. Molecules are chosen to fill series, and some have never been made.", "series": ["The ions of M(CO)3(PF3), in the gas", "The ions of Ni(CO)3L (L neutral), in the gas", "The ions of Ni(CO)ₙ(PF3), in the gas", "The ions of Ni(CO)₄₋ₙ(PF3)ₙ, in the gas"], "method": {"structure": "The lowest form found of the neutral, a singlet, from starts that the learned potential OrbMol-v2 proposed. It was relaxed in ωB97X-D3(BJ), in PySCF.", "cross_section": "The binary-encounter-Bethe (BEB) model of Kim and Rudd (Phys. Rev. A 50, 3954), a formula with no fitted constant, on the binding and kinetic energies of Hartree–Fock orbitals from PySCF 2.15.1. Those are in def2-TZVP. The level with the largest share (92%) of the orbital that ωB97X-D3(BJ)'s ion lacks is moved to ωB97M-V's vertical ionisation energy, as is any that lies above that, and the others keep Hartree–Fock's energies, which are often too deep. The rates depend strongly on those levels, so they're rougher than the peak. It's the total over all the ions that a collision gives, but leaves out excitation followed by autoionisation. Orbitals of like energies are listed together. Atoms beyond Ne have that basis uncontracted, and SBKJC core potentials, after Huo and Kim (Chem. Phys. Lett. 319, 576). Ionisation from those cores is left out.", "on_G₀W₀'s_levels": "The same sum, on ωB97X-D3(BJ)'s orbitals in that basis, with their binding energies from PySCF's G₀W₀ (density-fitted, by analytic continuation), and with no level moved. Each estimates a band of the photoelectron spectrum, without spin–orbit coupling, though beyond about 20 eV a real band often breaks up into satellites. Levels that DFT puts deeper than 40 eV only keep DFT's energies, and are marked so. A level's make-up is Löwdin's, in the free atoms' orbitals.", "dipole_and_polarisability": "ωB97M-V without its VV10 term, in PySCF, with all electrons in x2c-TZVPPall and diffuse functions. The polarisability is the electronic part alone, from the dipole in small static fields."}, "checks_against_measurements": ["On 1 measured peak cross section of a transition metal's compound, BEB on Hartree–Fock's levels is off by 0.30 Å² (2.0%), but that is too few to judge. BEB on G₀W₀'s levels is off by 9.7%.", "The rates, and the cross sections away from the peak, aren't checked.", "On 23 measured first photoelectron bands of transition metals' compounds (mostly closed shells), G₀W₀ is off by a mean of 0.25 eV (2.6%) and at most 0.7 eV, which passes the limit of 5% that was set beforehand. Their deeper levels aren't checked.", "On 16 measured polarisabilities (of hydrides, halides, three metallocenes and OsO4), ωB97M-V is off by a mean of 0.31 Å³ (3.6%), which passes the limit of 6% that was set beforehand, as do its trends. It had no case like this one, so this counts as unchecked."], "doubts": ["Some of these results are doubtful; see the notes after them."], "vertical_ionisation_energy_eV": {"ωB97M-V": 8.64, "PBE0-D3(BJ)": 8.74, "r²SCAN-D4": 9.11, "B2GP-PLYP-D3(BJ)": 10.7}, "Hartree–Fock_orbitals_[binding_eV,kinetic_eV,electrons]": [[10.5, 139.9, 2, "moved to the ionisation energy"], [10.6, 162.0, 4], [12.9, 204.2, 4], [15.1, 101.7, 2], [17.5, 74.6, 4], [17.8, 55.1, 12], [18.3, 90.8, 2], [18.7, 88.0, 4], [18.9, 50.6, 2], [19.9, 81.7, 4], [21.2, 68.2, 2], [22.0, 73.6, 8], [22.6, 64.7, 2], [25.3, 62.7, 2], [41.6, 78.1, 6], [44.8, 104.7, 4], [46.2, 92.7, 2], [86.1, 125.8, 6], [132.0, 66.3, 2], [310.0, 436.2, 6], [562.5, 794.4, 6], [716.9, 1013.4, 6]], "BEB_cross_section_Å²": {"10 eV": 0.0828, "12 eV": 0.302, "15 eV": 0.759, "20 eV": 2.08, "30 eV": 6.49, "50 eV": 11.6, "70 eV": 13.8, "100 eV": 14.9, "200 eV": 13.9, "500 eV": 9.39, "1000 eV": 6.05}, "its_peak": {"eV": 116, "Å²": 15.0}, "BEB_rate_coefficient_for_Maxwellian_electrons_m³_per_s": {"kT = 2 eV": {"value": 1.6e-16, "with_the_methods'_highest_and_lowest_ionisation_energies": [8.8e-17, 1.6e-16]}, "kT = 3 eV": {"value": 1.3e-15, "with_the_methods'_highest_and_lowest_ionisation_energies": [9e-16, 1.3e-15]}, "kT = 5 eV": {"value": 9.4e-15, "with_the_methods'_highest_and_lowest_ionisation_energies": [8.1e-15, 9.4e-15]}, "kT = 10 eV": {"value": 6.4e-14, "with_the_methods'_highest_and_lowest_ionisation_energies": [6e-14, 6.4e-14]}}, "on_G₀W₀'s_levels": {"G₀W₀_levels_[binding_eV,kinetic_eV,electrons,make-up]": [[8.7, 149.7, 2, "51% Ni 3d"], [8.8, 165.0, 4, "62% Ni 3d"], [9.7, 204.4, 4, "87% Ni 3d"], [13.1, 101.1, 2, "32% Ni 3d, 31% F 2p"], [15.7, 85.8, 10, "57% F 2p"], [16.4, 56.2, 12, "65% O 2p, 29% C 2p"], [16.7, 56.8, 2, "32% O 2p, 23% C 2p"], [17.4, 81.3, 4, "96% F 2p"], [18.6, 63.5, 2, "63% F 2p"], [19.3, 72.4, 4, "54% O 2p, 20% O 2s"], [19.4, 76.1, 4, "82% F 2p"], [19.6, 59.7, 2, "33% O 2p, 26% C 2s"], [22.6, 62.0, 2, "56% F 2p, 25% P 3s"], [35.4, 79.3, 6, "57% O 2s"], [38.3, 105.4, 4, "88% F 2s"], [39.7, 90.2, 2, "75% F 2s"], [74.5, 125.7, 6, "99% Ni 3p", "DFT's"], [115.4, 66.1, 2, "97% Ni 3s", "DFT's"], [283.4, 435.4, 6, "99% C 1s", "DFT's"], [525.7, 793.7, 6, "100% O 1s", "DFT's"], [675.1, 1012.8, 6, "100% F 1s", "DFT's"]], "BEB_cross_section_Å²": {"10 eV": 0.206, "12 eV": 0.669, "15 eV": 1.37, "20 eV": 3.79, "30 eV": 9.25, "50 eV": 15.0, "70 eV": 17.3, "100 eV": 18.3, "200 eV": 16.7, "500 eV": 11.1, "1000 eV": 7.12}, "its_peak": {"eV": 108, "Å²": 18.4}, "BEB_rate_coefficient_for_Maxwellian_electrons_m³_per_s": {"kT = 2 eV": 3.3e-16, "kT = 3 eV": 2.3e-15, "kT = 5 eV": 1.6e-14, "kT = 10 eV": 9.3e-14}, "agreement": "Its first level, at 8.72 eV, is 1% above ωB97M-V's vertical ionisation energy without its spin–orbit shift. Its peak is 22% above that on Hartree–Fock's levels, and its rate at kT = 3 eV is 87% above theirs."}, "in_ωB97M-V": {"dipole_moment_D": 0.81, "mean_polarisability_Å³": 14.2}, "atoms_in_ωB97X-D3(BJ)_Å": "Ni 0.000 0.000 0.000; C -0.220 -1.455 -1.093; O -0.363 -2.363 -1.755; C -0.954 1.437 -0.623; O -1.554 2.325 -0.988; C 1.777 0.421 0.164; O 2.874 0.677 0.280; F -1.259 -1.945 2.193; P -0.747 -0.490 1.910; F -1.987 0.283 2.475; F 0.181 -0.346 3.165", "notes_on_the_results": {"doubts": ["The double hybrid lies 1.59 eV outside the other functionals' range for the vertical ionisation energy. Either side may be wrong, as where one determinant describes a species badly."]}, "run_times": ["ωB97X-D3(BJ) relaxations of a neutral species, with its vibrations, and its single points in four functionals and with spin–orbit coupling, and its ions at that structure, its Hartree–Fock orbitals and its dipole in small fields, in PySCF (11 atoms): 1,681 s on 8 vCPUs (AMD EPYC).", "ωB97X-D3(BJ) single points of a neutral and its cation, with the neutral's Hartree–Fock orbitals and G0W0 levels, in PySCF (11 atoms): 263 s on 8 vCPUs (Intel Xeon)."]}